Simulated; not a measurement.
{"formula": "VCo2Ni5", "space_group": "Fmm2", "property": "orbital make-up of the electronic states", "method": {"name": "r²SCAN, with Löwdin's projections of the states", "program": "our DFT code", "known_error": "In our tests on 61 crystals, our DFT code and VASP agreed within 0.05 eV on a centre and 1 point on a share nine times in ten, but another choice of orbitals often changes a share by 10 to 60% of itself, and typically moves a centre by 0.1 eV, or by 0.3 for an early metal's d and 0.7 for a metal's p."}, "notes": ["Our DFT code projects the states on free atoms' orbitals, made orthogonal by Löwdin's method, and our own script averages over energy, so counts and shares are approximate.", "A shell's centre is the mean energy of the middle 80% of its filled states, over all its element's atoms, and its marks are the means around their 10% and 90% points. Its count includes its share of the bonds, so a formally empty shell has one too.", "Energies are from the Fermi level, and states are counted down to −12 eV, or −17 for V 3d. A shell may have gaps between its marks, so its centre is a mean and needn't be a level. Weight in a distant band can pull a mark far out, and the centre too.", "Densities of states are of both spins, and are converged to about 5%, except beside narrow peaks and in dips. Those at the Fermi level are averaged over about 0.1 eV, so beside a steep edge they take in its tail.", "The rest of the states lies in shells that aren't named, such as most elements' outer s, or in no orbital, as between the atoms. Most metals' empty p shells aren't projected on, so their neighbours' counts and shares take in part of that weight.", "The remaining notes are on the crystal's structure and ground state.", "r²SCAN puts the magnetic metals Cr, Fe and Co too low in energy beside many of their compounds, so one that has been made can seem unstable, most of all where that element is among its competing phases.", "r²SCAN can give a metal moments that are too large, or that the real one lacks, and can choose the wrong order."], "structure": {"cell": {"a": 4.899, "b": 8.117, "c": 8.706}, "sites": [["V", "4a", 0, 0, 0], ["Co", "8c", 0, 0.252, 0.1599], ["Ni", "4a", 0, 0, 0.4969], ["Ni", "8b", 0.25, 0.25, 0.4087], ["Ni", "8d", 0.2485, 0, 0.2493]], "relaxed_in": "r²SCAN", "starting_structure": "a calculated one from the Alexandria database"}, "values": {"filled_shells": {"V 3d": {"electrons_per_atom": 3.9, "centre_eV": -2.7, "lower_mark_eV": -4.9, "upper_mark_eV": -0.5}, "Co 3d": {"electrons_per_atom": 7.7, "centre_eV": -2.94, "lower_mark_eV": -4.9, "upper_mark_eV": -0.9}, "Ni 3d": {"electrons_per_atom": 8.8, "centre_eV": -2.39, "lower_mark_eV": -4.3, "upper_mark_eV": -0.9}}, "states_at_the_fermi_level_per_eV_per_atom": 1.0, "mean_states_per_eV_per_atom_in_ranges_from_the_fermi_level": {"−1.5 to 0 eV": 1.42, "−0.3 to 0 eV": 0.98, "0 to 0.3 eV": 0.88, "0 to 1.5 eV": 1.1}, "shares_at_the_fermi_level_percent": {"Ni 3d": 54, "Co 3d": 26, "V 3d": 13, "the rest": 8}, "states_at_the_fermi_level_per_eV_per_atom_of_its_element": {"V 3d": 1.02, "Co 3d": 1.03, "Ni 3d": 0.86}}, "ground_state": {"method": "r²SCAN", "program": "our DFT code", "energy_above_hull_meV_per_atom": 90, "magnetic_order": "ferrimagnetic"}, "notes_on_the_results": {"notes": ["Within 1.5 eV of the Fermi level the density of states, per eV and atom and averaged over about 0.1 eV, is highest (2.40) at −1.20 eV. Within 1.5 eV of the Fermi level it is lowest (0.64) at the upper end of that range."]}, "run_times": {"this_property": ["Our DFT code, r²SCAN single point with density of states (8 atoms, 9×9×9 k-mesh, 17×17×17 k-mesh for the density of states, spin-polarised): 2.7 min on 16 vCPUs (Intel Xeon)."]}}